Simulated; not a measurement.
{"formula": "CrAu14Sn", "space_group": "Amm2", "property": "Bader charges", "method": {"name": "r²SCAN, with Bader's analysis of the density", "program": "our DFT code", "known_error": "In our tests on over 100 crystals, our DFT code's and VASP's mean charges of an element differed by 0.01 e in the median, and by about 0.3 e at most, in perchlorates, where our DFT code's match a calculation with all the electrons."}, "notes": ["Sites are numbered by element in the order of the structure's list, and are given only where an element's atoms differ by 0.05 e or more.", "A Bader charge is not an oxidation state: in a salt it's usually smaller, and in an alloy it also counts how the atoms share the space.", "Our own script averages the atoms' charges, and gives any maximum of the density on a bond between two like atoms of a non-metal or metalloid to those atoms.", "Electrons between the atoms, as in an electride, count as an atom's unless the density has a maximum there.", "The values leave out spin–orbit coupling.", "The remaining notes are on the crystal's structure and ground state.", "r²SCAN puts the magnetic metals Cr, Fe and Co too low in energy beside many of their compounds, so one that has been made can seem unstable, most of all where that element is among its competing phases.", "A non-collinear magnetic order, of which none was calculated, may be lower.", "r²SCAN can give a metal moments that are too large, or that the real one lacks, and can choose the wrong order."], "caution": "The crystal's structure or ground state is in some doubt; see the notes after the results.", "structure": {"cell": {"a": 9.611, "b": 5.875, "c": 10.054}, "sites": [["Cr", "2a", 0, 0, 0], ["Au", "2b", 0.5, 0, 0.1562], ["Au", "2b", 0.5, 0, 0.6571], ["Au", "4c", 0.2471, 0, 0.8284], ["Au", "4c", 0.2544, 0, 0.326], ["Au", "4d", 0, 0.248, 0.251], ["Au", "4e", 0.5, 0.2489, 0.9073], ["Au", "8f", 0.2486, 0.2469, 0.0765], ["Sn", "2a", 0, 0, 0.5012]], "relaxed_in": "r²SCAN", "starting_structure": "a calculated one from the Alexandria database"}, "values": {"mean_charges_e": {"Cr": 0.95, "Au": -0.12, "Sn": 0.69}, "charges_of_unlike_sites_e": {"Au1": -0.02, "Au2": -0.03, "Au3": -0.08, "Au4": -0.04, "Au5": -0.33, "Au6": -0.01, "Au7": -0.17}, "mean_basin_volumes_Å3": {"Cr": 11.8, "Au": 18.2, "Sn": 17.2}}, "ground_state": {"method": "r²SCAN", "program": "our DFT code", "energy_above_hull_meV_per_atom": 37, "magnetic_order": "antiferromagnetic"}, "notes_on_the_results": {"notes": ["The remaining notes are on the crystal's structure and ground state.", "In its magnetic order, a distortion strains the crystal by up to 0.4% and shifts atoms by up to 0.01 Å, which is averaged out in the structure that is given."]}, "run_times": {"this_property": ["Our DFT code, r²SCAN single point with Bader charges (32 atoms, 384 k-points, spin-polarised): 22 min on 32 vCPUs (Intel Xeon)."]}}